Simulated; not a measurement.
{"formula": "CaGa", "space_group": "Cmcm", "property": "surface energy and work function", "of": {"face": "(1 1 0)", "termination": "Ca, with Ga at 1.11 Å beneath it as cut"}, "method": {"name": "r²SCAN on a slab", "program": "dft", "known_error": "In our r²SCAN tests, work functions were 0.2 eV too low on average and up to 0.7 (37 faces of 16 crystals), and five elements' mean surface energies within 21% of measurement; compounds' are untested."}, "notes": ["The surface stress is rough: in our test on one face of a metal, it went from 0.8 to 1.9 N/m with the mesh and the thickness.", "The cut breaks 22.6 Ca–Ga (3.13 to 3.18 Å) and 7.5 Ca–Ca (3.84 Å) bonds per nm², for the two new faces together.", "The slab is bare and stoichiometric. A learned potential (PET-OMat) chose its cut and starting positions, from which r²SCAN relaxed it. A reconstruction may have been missed, and no other thickness was tried."], "caution": "The crystal's structure or ground state is in some doubt; see the notes after the results.", "values": {"surface_energy_J_per_m2": 0.8, "work_function_eV": 2.47, "tensile_surface_stress_averaged_over_directions_N_per_m": 1.0, "outer_atoms_move_out_from_slab_middle_A": {"Ca": -0.07}}, "structure": {"cell": {"a": 4.11, "b": 11.474, "c": 4.366}, "sites": [["Ca", "4c", 0, 0.1455, 0.25], ["Ga", "4c", 0, 0.4335, 0.25]], "relaxed_in": "r²SCAN", "starting_structure": "a calculated one from the Materials Project", "slab": {"atoms": 16, "thickness_A": 15.5, "surface_cell": {"a": 4.37, "b": 6.09, "gamma": 90.0}}}, "ground_state": {"method": "r²SCAN", "program": "dft", "energy_above_hull_meV_per_atom": 0, "magnetic_order": "none"}, "notes_on_the_results": {"notes": ["The remaining notes are on the crystal's structure and ground state.", "Learned potentials relaxed some other structures of this formula and put them higher, and DFT didn't calculate them, so one may still be lower."]}, "run_times": {"this_property": ["The learned potential PET-OMat, first guess at the structure, which DFT may not use (4 atoms): 14 s on 4 vCPUs (AMD EPYC).", "The learned potential PET-OMat, screening and relaxations of candidate slabs, 3 runs (at most 112 atoms): from 33 s (1 face) to 2.3 min (12 faces) on 16 vCPUs (AMD EPYC), summing to 3.5 min.", "r²SCAN relaxation in a fixed cell, 3 runs (cell with vacuum): from 11 s (12 atoms, 81 k-points, 3 steps) to 24 s (16 atoms, 81 k-points, 5 steps) on 16 vCPUs (AMD EPYC), summing to 56 s.", "r²SCAN single point, 4 runs: from 10 s (4 atoms, 2,940 k-points) to 22 s (16 atoms, 196 k-points, cell with vacuum) on 16 vCPUs (AMD EPYC), summing to 69 s.", "r²SCAN single point, 2 runs (4 atoms): 26 s (2,184 k-points) and 27 s (1,989 k-points) on 4 vCPUs (AMD EPYC).", "Together these used 94 vCPU-minutes.", "These runs were for 3 cuts of its faces together."]}}